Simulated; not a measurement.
{"formula": "Ca2Pt3CuSi4", "space_group": "P-4m2", "property": "optical response and colour of a metal", "method": {"name": "r²SCAN", "program": "dft", "known_error": "In our tests on 21 metals, its reflectance near 633 nm missed the measured one by 4 percentage points in the median, but by 19 to 28 in copper, TiN and AuAl₂, and in an earlier test by 38 in VN."}, "notes": ["The spectrum is that of independent particles, without local fields or spin–orbit coupling. The free electrons' damping isn't calculated, but taken as 0.1 eV. The transitions between bands are smeared by 0.1 eV, and their lifetimes, which would smooth peaks and dips, are left out.", "A reflectance is a flat surface's at normal incidence, and the colour is that of its mirror reflection in daylight. They and ε are means over polarisations. The film is free-standing and has that mean ε, and the sunlight is AM1.5G. The sphere is far smaller than the wavelength, and a value for a range is a mean over photon energy.", "The lowest plasmon is taken as the first energy at which ε₁ rises through zero with an ε₂ under 2, or under 5 if that zero is sharp. The strongest peak of energy loss can lie far higher. Over 8 eV ε₁ often grazes zero, so the plasmon can be many eV wide, and another zero could have counted. Its energy hasn't been tested against measurement."], "structure": {"cell": {"a": 4.16, "c": 9.9}, "sites": [["Ca", "2g", 0, 0.5, 0.2491], ["Pt", "1a", 0, 0, 0], ["Pt", "2g", 0, 0.5, 0.6268], ["Cu", "1b", 0.5, 0.5, 0], ["Si", "1c", 0.5, 0.5, 0.5], ["Si", "1d", 0, 0, 0.5], ["Si", "2g", 0, 0.5, 0.8708]], "relaxed_in": "r²SCAN", "starting_structure": "a calculated one from the Alexandria database"}, "values": {"unscreened_plasma_energy_of_free_electrons_eV": 4.9, "least_unscreened_plasma_energy_over_polarisations_eV": 2.83, "polarisation_of_plasmon_and_onset": "across c", "lowest_plasmon_eV": 17.35, "interband_onset_eV": null, "reflectance_percent": {"450 nm": 47, "550 nm": 60, "633 nm": 67, "650 nm": 68}, "permittivity_at_633_nm": {"ε1": -11, "ε2": 12}, "interband_ε2": {"0.5 eV": 76, "0.75 eV": 55, "1 eV": 37, "1.25 eV": 24, "1.5 eV": 22, "2 eV": 11, "3 eV": 6.5, "5 eV": 6.7}, "plasmonic_quality_−ε1/ε2_at_633_nm": 0.91, "colour_CIELAB": {"L*": 82, "a*": 1, "b*": 13, "C*": 13}, "sunlight_absorbed_by_an_opaque_piece_percent": 33, "daylight_through_a_10_nm_film_percent": 40, "width_of_hyperbolic_range_eV": 0.0, "absorption_of_a_small_sphere_in_water_um2_per_um3": {"400 to 700 nm": 30, "700 to 1350 nm": 4.6}, "mean_interband_ε2_from_800_to_2500_nm": 41}, "ground_state": {"method": "r²SCAN", "program": "dft", "energy_above_hull_meV_per_atom": 0, "magnetic_order": "none"}, "notes_on_the_results": {"notes": ["The free electrons' plasma energy is 4.90 eV (5.7 across c and 2.8 along c). The plasmon is given for light polarised across c, where the crystal conducts best. That polarisation's ε₁ first rises through zero at 2.91 eV, but with an ε₂ of 7.1 that is too damped to count as a plasmon. The lowest zero that is sharp, or has little loss, is the plasmon at 17.35 eV. By axis, the lowest plasmons are: none under 8 eV (a zero at 2.91 eV is too damped) across c and 3.35 eV (a zero at 0.18 eV is too damped) along c.", "Up to 8 eV, the mean ε₂ of the transitions between bands has a local peak of 7.2 at 6.0 eV. For light polarised across c, the ε₂ of the transitions between bands is already over 1 at 0.3 eV, the lowest energy that is looked at, so no onset is given. A clear window, in which it stays under 1 just above the plasmon, is looked for only where the plasmon lies under 5 eV.", "At 633 nm, depending on the polarisation, it reflects 64% across c and 73% along c, a contrast of 9 points.", "Between 0.5 and 5 eV, a small sphere of it in water absorbs with its most prominent peak at 3.20 eV, where its cross-section for each volume is 49 μm² per μm³ and ε is −1.6 + 3.5i for the polarisation that absorbs most. The sphere's plasmon needs ε₁ near −3.5 and a small ε₂.", "From 6.80 eV to 7.50 eV, ε₁ is negative for one polarisation and positive for another, and that is the widest of several such stretches. But to count as hyperbolic it has to be larger in size than ε₂ in both, and no such range is 0.05 eV wide. Within that stretch it comes nearest at 7.12 eV, where ε is 0.43 + 5.2i across c and −0.39 + 4.3i along c."]}, "run_times": {"this_property": ["r²SCAN single point with independent-particle optics (10 atoms, 384 k-points, 76 empty bands): 22 min on 4 vCPUs (AMD EPYC)."]}}